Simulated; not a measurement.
{"title": "H• breaking the Sn–Si dimer bond of (*Si)₂(*SiH)SnH, from the Sn side, on Si(100)-(2×1), with one H on each dimer atom", "sort": "a radical's attack on a dimer bond", "process": "chemical etching, by neutral molecules or atoms in a vacuum, with no ions, light or solvent", "equation": "(*Si)₂(*SiH)SnH + H(g) → (*Si)₂SnH₂ + *SiH•", "notation": "A star marks an atom that is bound to the rest of the solid, a dot a dangling bond, and (g) one molecule or atom in the gas.", "surface": "Si(100)-(2×1), with one H on each dimer atom. Sn took the place of the reacting Si atom.", "molecules": ["H, hydrogen atom"], "series": [{"series": "A radical breaks one of a surface atom's bonds (the etchant: H; the surface: Si(100)-(2×1), with one H on each dimer atom; the site: 1; the atom's end groups: H; the atom's bonds to the solid: 3; the atom that the radical attacks: the reacting one; the reacting element: Sn; the kind of bond: one to the solid)", "what_changes": "the bond", "here": "to *SiH (a dimer bond)"}, {"series": "A radical breaks one of a surface atom's bonds (the etchant: H; the surface: Si(100)-(2×1), with one H on each dimer atom; the site: 1; the bond: to *SiH (a dimer bond); the atom's end groups: H; the atom's bonds to the solid: 3; the atom that the radical attacks: the reacting one)", "what_changes": "the reacting element", "here": "Sn"}], "method": {"slab": "The slab was cut from the bulk crystal, with 7 atomic layers and an H-capped back. The lowest 2 layers and their H are held. For this record DFT relaxed all but the 32 held atoms of the slab's 80 (SnSi₅₅H₂₄), in a periodic cell of 10.87 by 10.87 Å at 90° (1.18 nm²) that is 25 Å high. The cell's sides and the held atoms' places were set beforehand, with our DFT code, another plane-wave PAW code.", "dft": "Plane-wave PAW DFT in VASP 6.6.1, with a cutoff of 500 eV, a 2×2 mesh of k-points shifted from Γ by 0.5 and 0.5 of a step, Gaussian smearing of 0.01 eV and a dipole correction. Each gas is one molecule in a box, at the same cutoff. The PAW datasets are VASP's H_GW, Si and Sn_d, whose projectors are applied in real space on slabs. Structures were converged on r²SCAN+rVV10's own forces, to 0.03 eV/Å unless a doubt says otherwise, by our optimiser, in which a learned potential only chooses the next point. Each energy is then a single point from a fresh start, with its total moment held at a whole number. Where a closed shell on a slab had orbitals that polarise easily, or a narrow gap, a start with opposed moments was tried too, and a triplet if that won, if the gap was narrow or, in r²SCAN+rVV10, if one atom had filled and empty levels close together. A molecule with a small gap was tried at other total moments. Other methods began from r²SCAN+rVV10's moments, and on a slab kept an open shell's total. The lowest state is given, and that search can miss a lower one. The values in HSE06-D3(BJ), rev-vdW-DF2 and RPBE are such single points on r²SCAN+rVV10's structures, and not those methods' own minima or saddles. RPBE has no dispersion term, so can put a state that dispersion binds, as it does a large adsorbed molecule, far too high. Short launches in RPBE start each run, seed its spins, and print the charges of r²SCAN+rVV10's orbitals, which they then hold still. Their energies and forces, of which VASP can warn, aren't used. HSE06's exact exchange is on VASP's coarser grid (PRECFOCK = Fast), which by an estimate puts about 1% of such cases off by 0.02 to 0.05 eV, or over 10% of a small value.", "search": "Paths were searched with the potential PET-MAD (PET-MAD-S 1.6, learned from r²SCAN without spin), with D3(BJ) added. From 1 choice of reacting atoms it relaxed 80 poses with the bonds half made, tried to climb from 3 of them to saddles, and drove the bonds from 26 other starts, and found 0 paths. The lowest paths, if any, were then tried in DFT. A lower path, or another reaction altogether, may exist. Any barrier between the gas and the path's start wasn't searched for in DFT. Beside those counts, a second search from 24 new starts, with another learned potential, offered DFT one further path. Paths that begin after some other reaction were refused. The lowest product was also sought by a second search, from new starts. Products with no other broken bond were also sought from every side of the bond. The searches for paths gave DFT none of this step. In a further try DFT led the etchant to the bond along 5 open lines, which PET-MAD had helped to choose. On a line, one of the etchant's atoms was held near points 0.2 Å apart while the rest relaxed roughly, and was then let go. Saddles were sought freely from the humps of any line that ended as asked. Of 5 starts, 1 gave the step's new bonds with no other change, and 4 took the etchant to another atom or bond. The path that is given came from that try.", "clusters": "A value “on a cluster” is the slab's in HSE06-D3(BJ), plus the named method's less HSE06-D3(BJ)'s on H15Si8Sn, which is cut from each structure around the reacting atoms, with H on its 12 cut bonds. A gas is its own cluster. Those runs are PySCF's, all-electron and scalar-relativistic (X2C), with density fitting and no counterpoise correction. The functionals are in x2c-TZVPPall with added diffuse functions, and the VV10 and rVV10 terms are evaluated on densities that were converged without them. Whatever the cluster leaves out, such as most of a molecule's binding by dispersion, stays the hybrid's. As a test of the cut, the change from r²SCAN+rVV10 to HSE06-D3(BJ) in the reaction energy differs by 0.05 eV between cluster and slab, or 5% of that value. In six steps of deposition, ωB97M-V's values on a cluster lay a mean 0.07 eV (6%) from its values on the whole slab in our DFT code, mostly binding more, and 0.19 eV (25%) for one adsorption.", "zero_point_terms": "They are harmonic, from the vibrations of 9 atoms at and around the reacting bonds, with all the others held. DFT's are from central differences of 0.03 Å, which soften the turning of an X–H, so that a free H₂'s or HF's reads up to about 200i cm⁻¹. "}, "known_errors": ["For five abstractions of H from silanes and germane by H or Br atoms in the gas, whose measured activation energies are 0.03 to 0.22 eV, r²SCAN+rVV10 and HSE06-D3(BJ) gave no barrier, and CCSD(T) on r²SCAN+rVV10's paths was 67% too low, so all missed our mark. The highest step of one atom's removal didn't predict the measured activation energies of eight whole etches of Si and SiO₂, and missed our mark. Three of those, all by halogens or their atoms, had a stage for which no path to a stable product was found, and the other five were off by 0.8 eV on average (about 80%). These checks, and any counts of repeated searches, are from calculations in our DFT code, another code. The quickest 26 of 28 steps that were searched afresh in both codes had the same sort of outcome, though in one a search found only a part of the path. Their r²SCAN+rVV10 barriers and other energies differed by a mean 0.018 eV (under 2%), and by at most 0.05 eV but for two reaction energies (0.13 and 0.28 eV), whose searches probably found different products. The other 2 weren't compared.", "In a random 44 steps with a whole barrier, a harder search from another seed moved that by a mean 0.04 eV (3%), and lowered no highest saddle by over 0.05 eV, but in two it found only a barrier 0.3 or 0.5 eV (5 or 48%) higher. Of eight with a partial or stray path, it lowered one by 1.05 eV (75% of those barriers' mean). Of 11 with no barrier, it gave a saddle in one. ", "Energies are electronic ones, extrapolated to no smearing, with no zero-point, thermal or entropy terms and no spin–orbit coupling. They hold for this slab and coverage, and the slab's size wasn't varied for this case."], "doubts": ["Semilocal DFT spreads an unpaired electron too widely, which usually lowers a radical's barriers, and can remove them.", "This is the flat monohydride, whereas a wafer that was last cleaned in HF is rougher and richer in H."], "reacting_bonds": {"mechanism_searched": "The radical binds to the reacting Sn atom, and the bond parts. An attack on the bond's other atom is another step.", "site_and_mechanism": "directly", "bonds_to_form": ["Sn49–H81"], "bonds_to_break": ["Sn49–Si52"]}, "outcome": "No barrier was found along this path. DFT followed it to the reacted state. It starts 0.07 eV below the reactants apart, with the gas's nearest atom 2.4 Å from one of the surface's. The etchant was led in along one line, and was let go 2.2 Å from the atom at which it was aimed. From any point to a later one the energy rose by no more than 0.01 eV. A free etchant may well be drawn to another atom first.", "values": [{"quantity": "barrier from the path's start to its end", "definition": "No saddle was found, in r²SCAN+rVV10. The other methods didn't test that.", "eV": {"r²SCAN+rVV10": 0.0}}, {"quantity": "reaction energy", "definition": "The energy of the path's end less that of the reactants apart. It's negative where the step releases energy. The product is the minimum in which this path ends, and may not be the lowest.", "eV": {"r²SCAN+rVV10": -0.98, "HSE06-D3(BJ)": -0.93, "rev-vdW-DF2": -1.03, "RPBE": -0.78, "ωB97M-V on a cluster": -0.94}, "agreement": "The slab's 3 methods with dispersion agree on the sign, and span 0.10 eV, or 10% of r²SCAN+rVV10's value. RPBE, without dispersion, has the same sign as r²SCAN+rVV10.", "zero_point_term_to_add_eV": {"r²SCAN+rVV10": 0.14}}], "notes": ["A separate search over sites and conformers found no product of this equation alone that lies more than 0.05 eV below this path's."], "states": {"about": "All of these are r²SCAN+rVV10's, unless a key names another method. An atom's number is its place in the cell, and a bonded neighbour is any atom within about 1.3 times the sum of the covalent radii, which at a saddle can be a mere contact. Energies count from the surface before the step, with any arriving gas far away. Stiff vibrations are the harmonic ones above 1300 cm⁻¹, of the atoms around the reacting bonds alone. An atom's moment is that within its Voronoi cell. A slab's gap and edges are those of the whole thin slab at its k-points, surface states and underside included, so they aren't the material's own. Those points omit Γ, so they can overstate even the slab's gap, and serve only to compare states. The dipole is the whole cell's, and is positive where its positive end is on top. Bader's charges are left out where their basins were doubtful, and on a slab with covalent bonds between like atoms, where their signs can mislead. Hirshfeld's are on another scale, and are usually several times smaller. ", "in_order": [{"state": "the surface before the step", "is": "a minimum", "lengths_Å": {"Sn49–Si52": 2.63}, "stiff_vibrations_per_cm": [1865, 2159], "bonded_neighbours_Å": {"Sn49": "H73 1.72, Si48 2.57, Si41 2.57, Si52 2.63", "Si52": "H76 1.49, Si44 2.35, Si43 2.35, Sn49 2.63"}, "hirshfeld_charges_e": {"Sn49": 0.17, "Si52": 0.05}, "gap_eV": {"r²SCAN+rVV10": 1.66, "HSE06-D3(BJ)": 2.08}, "band_edges_from_the_vacuum_eV": {"r²SCAN+rVV10": {"highest_filled": -5.16, "lowest_empty": -3.5}, "HSE06-D3(BJ)": {"highest_filled": -5.39, "lowest_empty": -3.31}}, "dipole_e_Å": 0.05}, {"state": "the arriving gas", "is": "an atom of H", "bonded_neighbours_Å": {"H81": "none"}, "hirshfeld_charges_e": {"H81": 0.0}, "moments_muB": {"molecule": 1.0, "H81": 1.0}}, {"state": "the path's start", "is": "no minimum, but the outer end of the line along which the etchant was led", "energy_eV": -0.07, "lengths_Å": {"Sn49–H81": 3.72, "Sn49–Si52": 2.63}}, {"state": "the path's end", "is": "a minimum", "energy_eV": -0.98, "lengths_Å": {"Sn49–H81": 1.72, "Sn49–Si52": 3.89}, "stiff_vibrations_per_cm": [1855, 1876, 2150], "bonded_neighbours_Å": {"Sn49": "H73 1.71, H81 1.72, Si48 2.56, Si41 2.56", "Si52": "H76 1.49, Si43 2.32, Si44 2.32", "H81": "Sn49 1.72"}, "hirshfeld_charges_e": {"Sn49": 0.21, "Si52": 0.09, "H81": -0.09}, "moments_muB": {"cell": 1.0, "Si52": 0.62}, "gap_eV": {"r²SCAN+rVV10": 1.35, "HSE06-D3(BJ)": 1.71}, "dipole_e_Å": 0.03}]}, "structures": {"about": "Positions in Å of the reacting groups and the atoms that hold them, with the vacuum along +z. The minima and saddles are r²SCAN+rVV10's. The slab is periodic in its plane, so two bonded atoms may be printed a cell apart.", "the path's start": "Si41 4.20 6.80 13.71; Si43 4.01 1.42 13.73; Si44 6.73 4.14 13.73; Si48 1.35 3.96 13.72; Sn49 3.21 4.95 15.19; Si52 5.06 3.09 15.00; H73 2.76 5.39 16.78; H76 5.55 2.61 16.32; H81 0.49 5.68 17.61", "the path's end": "Si41 4.19 6.81 13.73; Si43 4.02 1.39 13.73; Si44 6.77 4.14 13.73; Si48 1.34 3.97 13.73; Sn49 2.64 5.51 15.31; Si52 5.39 2.77 14.98; H73 3.41 4.75 16.64; H76 6.08 2.08 16.12; H81 1.51 6.64 15.95"}, "run_times": ["search for the step's paths with the learned potential PET-MAD and D3(BJ), 2 runs (81 atoms): 1,403 to 2,518 s each on 16 vCPUs (AMD EPYC).", "starts for a second search with the learned potential PET-MAD and D3(BJ), 2 runs (81 atoms): 151 to 244 s each on 8 vCPUs (AMD EPYC).", "searches for saddles and their ends with a learned potential, and not DFT, 2 runs (81 atoms): 41 to 69 s each on one shared H100.", "single points on a second search's paths with the learned potential PET-MAD and D3(BJ), 2 runs (81 atoms): 57 to 60 s each on 4 vCPUs (AMD EPYC, Intel Xeon).", "search for the lowest product with the learned potential PET-MAD and D3(BJ), 2 runs (81 atoms): 231 to 271 s each on 16 vCPUs (AMD EPYC).", "search for open lines to the bond with the learned potential PET-MAD and D3(BJ) (81 atoms): 227 s on 16 vCPUs (AMD EPYC).", "first guesses at the step's saddles with the learned potential PET-MAD and D3(BJ) (81 atoms): 146 s on 16 vCPUs (AMD EPYC).", "relaxations with a learned potential, and not DFT (81 atoms): 28 s on one shared H100.", "checks of the proposed structures with the learned potential PET-MAD and D3(BJ) (81 atoms): 15 s on 8 vCPUs (AMD EPYC).", "search for an intact product with the learned potential PET-MAD and D3(BJ) (81 atoms): 452 s on 16 vCPUs (AMD EPYC).", "single points of a molecule or a capped cluster in HSE06-D3(BJ), ωB97M-V, r²SCAN+rVV10, in a triple-zeta basis, in PySCF, 2 runs (23 to 24 atoms): 227 to 615 s each on 16 vCPUs (AMD EPYC).", "single points of a molecule or a capped cluster in HSE06-D3(BJ), ωB97M-V, r²SCAN+rVV10, in a triple-zeta basis, in PySCF (1 atoms): 7 s on 8 vCPUs (Intel Xeon)."]}